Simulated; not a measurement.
{"formula": "MgZnGa", "space_group": "P-6m2", "property": "optical response and colour of a metal", "method": {"name": "r²SCAN", "program": "dft", "known_error": "In our tests on 21 metals, its reflectance near 633 nm missed the measured one by 4 percentage points in the median, but by 19 to 28 in copper, TiN and AuAl₂, and in an earlier test by 38 in VN."}, "notes": ["The spectrum is that of independent particles, without local fields or spin–orbit coupling. The free electrons' damping isn't calculated, but taken as 0.1 eV. The transitions between bands are smeared by 0.1 eV, and their lifetimes, which would smooth peaks and dips, are left out.", "A reflectance is a flat surface's at normal incidence, and the colour is that of its mirror reflection in daylight. They and ε are means over polarisations. The film is free-standing and has that mean ε, and the sunlight is AM1.5G. The sphere is far smaller than the wavelength, and a value for a range is a mean over photon energy. The dip is the lowest clear local minimum from 390 to 750 nm, and its place is only rough.", "The lowest plasmon is taken as the first energy at which ε₁ rises through zero with an ε₂ under 2, or under 5 if that zero is sharp. The strongest peak of energy loss can lie far higher."], "structure": {"cell": {"a": 4.301, "c": 3.266}, "sites": [["Mg", "1a", 0, 0, 0], ["Zn", "1d", "1/3", "2/3", 0.5], ["Ga", "1f", "2/3", "1/3", 0.5]], "relaxed_in": "r²SCAN", "starting_structure": "a calculated one from the Alexandria database"}, "values": {"unscreened_plasma_energy_of_free_electrons_eV": 8.32, "least_unscreened_plasma_energy_over_polarisations_eV": 6.92, "polarisation_of_plasmon_and_onset": "along c", "lowest_plasmon_eV": 2.68, "interband_onset_eV": null, "width_of_clear_window_above_plasmon_eV": 0.0, "reflectance_percent": {"450 nm": 64, "550 nm": 83, "633 nm": 79, "650 nm": 78}, "permittivity_at_633_nm": {"ε1": 9.8, "ε2": 55}, "dip_in_reflectance": {"wavelength_nm": 460, "reflectance_percent": 60}, "interband_ε2": {"0.5 eV": 7.0, "0.75 eV": 11, "1 eV": 12, "1.25 eV": 8.3, "1.5 eV": 12, "2 eV": 58, "3 eV": 16, "5 eV": 2.8}, "colour_CIELAB": {"L*": 92, "a*": -5, "b*": 10, "C*": 11}, "sunlight_absorbed_by_an_opaque_piece_percent": 24, "daylight_through_a_10_nm_film_percent": 8, "width_of_hyperbolic_range_eV": 0.25, "absorption_of_a_small_sphere_in_water_um2_per_um3": {"400 to 700 nm": 10, "700 to 1350 nm": 3.1}, "mean_interband_ε2_from_800_to_2500_nm": 11}, "ground_state": {"method": "r²SCAN", "program": "dft", "energy_above_hull_meV_per_atom": 46, "magnetic_order": "none"}, "notes_on_the_results": {"notes": ["The free electrons' plasma energy is 8.32 eV (6.9 across c and 10.6 along c). The plasmon is given for light polarised along c, where the crystal conducts best. With the transitions between bands, the lowest plasmon lies at 2.68 eV, where that polarisation's ε₁ rises through zero and ε₂, with the free electrons' part, is 3.3. With such a loss a zero counts only if its width is under a fifth of its energy, and this one's width is 0.15 eV, which depends on the assumed damping. By axis, the lowest plasmons are: none under 8 eV (a zero at 1.24 eV is too damped) across c and 2.68 eV along c.", "Up to 8 eV, the mean ε₂ of the transitions between bands has local peaks of 16 at 0.9 eV and 58 at 2.0 eV. For light polarised along c, the ε₂ of the transitions between bands is already over 1 at 0.3 eV, the lowest energy that is looked at, so no onset is given. But it falls under 1 higher up. Counting only energies below 5 eV, it stays there longest from 1.17 eV, and that stretch ends at 2.62 eV. It is over 1 at the plasmon, so no clear window, in which it would stay under 1, opens there.", "At 633 nm, by axis, ε is 26 + 82i across c and −22 + 2.0i along c. Depending on the polarisation, it reflects 71% across c and 96% along c, a contrast of 26 points by the unrounded values.", "Between 0.5 and 5 eV, a small sphere of it in water absorbs with its most prominent peak at 2.60 eV, where its cross-section for each volume is 71 μm² per μm³ and ε is −3.9 + 1.3i for the polarisation that absorbs most. The sphere's plasmon needs ε₁ near −3.5 and a small ε₂.", "From 1.55 eV to 1.80 eV the crystal is hyperbolic: ε₁ is negative for one polarisation and positive for another, and in both larger in size than ε₂. The loss matters least at 1.68 eV, where ε is 36 + 21i across c and −34 + 3.1i along c. Its lower end is set by the positive ε₁, and just beyond it ε is 17 + 17i across c. Its upper end is set by the positive ε₁, and just beyond it ε is 46 + 48i across c.", "The remaining notes are on the crystal's structure and ground state.", "Another structure of this formula, one from Alexandria in space group C2/m, lies 7 meV per atom below the crystal."]}, "run_times": {"this_property": ["r²SCAN single point with independent-particle optics (3 atoms, 1,300 k-points, 36 bands, k·p interpolation between the k-points): 15 s on 4 vCPUs (AMD EPYC)."]}}